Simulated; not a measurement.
{"formula": "PbMnO(BO3)", "space_group": "Pnma", "property": "band gap", "method": {"name": "HSE06, without phonons or spin–orbit coupling, but for the values that name the coupling", "program": "dft", "known_error": "In our tests on 44 magnetic insulators of 3d metals, HSE06 missed the measured gap, mostly an edge of absorption, by 0.7 eV on average, and was usually too wide."}, "notes": ["The least direct gap is taken within one spin.", "That is with the moments along c, and is only an estimate, since a magnet's band edges may be other states in the two methods.", "Coordinates of k are in the reciprocal axes of the conventional cell.", "The remaining notes are on the crystal's structure and ground state.", "r²SCAN+U can choose the wrong magnetic order, or give one to a crystal that really has none."], "structure": {"cell": {"a": 6.81, "b": 5.972, "c": 8.599}, "sites": [["Pb", "4c", 0.0449, 0.25, 0.3523], ["Mn", "4a", 0, 0, 0], ["B", "4c", 0.2937, 0.25, 0.7628], ["O", "4c", 0.2136, 0.25, 0.9072], ["O", "4c", 0.3936, 0.25, 0.3957], ["O", "8d", 0.1631, 0.5484, 0.1889]], "relaxed_in": "r²SCAN+U (U = 1.7 eV on Mn)", "starting_structure": "a measured one from the Crystallography Open Database"}, "values": {"band_gap_eV": 2.29, "gap_type": "indirect", "valence_top_at": "Γ", "conduction_bottom_at": "zone-boundary point k = (0, 0.5, 0.5)", "least_direct_gap_eV": 2.53, "least_direct_gap_at": "Γ", "band_gap_with_spin_orbit_eV": 2.25, "sizes_of_the_largest_moments_within_atomic_spheres_μB": {"Mn": 3.31}}, "ground_state": {"method": "r²SCAN+U", "program": "dft", "energy_above_hull_meV_per_atom": 0, "band_gap_eV": 0.88, "band_gap_with_spin_orbit_eV": 0.84, "magnetic_order": "ferromagnetic"}, "notes_on_the_results": {"notes": ["Both edges belong to the majority spin.", "The gap with spin–orbit coupling is HSE06's, less the 0.04 eV that the coupling takes from the gap in r²SCAN+U on this structure.", "The remaining notes are on the crystal's structure and ground state.", "The gap depends on the magnetic order: on the k-points of the final runs in r²SCAN+U, an order with opposed spins at +3.9 meV per Mn has a gap about 0.4 eV wider than the given order's."]}, "run_times": {"this_property": ["HSE06 single point with band energies (28 atoms, 24 k-points, bands at 4 k-points, spin-polarised): 58 s on 16 vCPUs (AMD EPYC)."]}}